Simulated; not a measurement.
{"formula": "BaTi2O5", "space_group": "Pnma", "property": "infrared spectrum", "method": {"name": "r²SCAN, from the harmonic vibrations at Γ and the Born charges", "program": "dft", "known_error": "In our tests of r²SCAN on 200 measured infrared and Raman lines of 41 crystals, half of the frequencies were within 1.6% and nine in ten within 7%, soft ones worst, but no intensity was compared with a measurement."}, "notes": ["By symmetry, the optical modes are 16Ag + 8B1g + 16B2g + 8B3g, seen in Raman spectra alone; 15B1u + 7B2u + 15B3u, seen in infrared spectra alone; and 8Au, seen in neither.", "The lines are at their harmonic, transverse frequencies. Stability away from Γ wasn't calculated. Only some are described one by one, mostly the strongest. Intensities are areas, averaged over directions and for a mole of the formula as it's written. A relative one has the largest as 100, and is null where symmetry forbids the line. Brackets give the direction of the field that is absorbed. Only the main shares of the kinetic energy are given. A line with no motion named may still stretch bonds.", "The remaining notes are on the crystal's structure and ground state.", "In a wide-gap oxide of Ti, V, Nb, Ta, Mo or W, the gap in r²SCAN is typically 0 to 15% below the measured edge of absorption, by our tests."], "values": {"infrared_active_lines": 37, "strongest_line_cm-1": 262, "its_intensity_km_per_mol": 2369, "total_intensity_km_per_mol": 10134, "highest_polar_longitudinal_frequency_cm-1": 912, "lines": [{"frequency_cm-1": 68, "symmetry": "B2g", "relative_intensity": null, "raman_active": true, "kinetic_energy": "Ba 82%"}, {"frequency_cm-1": 262, "symmetry": "B2u (∥ b)", "relative_intensity": 100, "raman_active": false, "kinetic_energy": "O 69%, Ti 31%", "motion": "stretches Ti–O"}, {"frequency_cm-1": 276, "symmetry": "B2u (∥ b)", "relative_intensity": 12, "raman_active": false, "kinetic_energy": "O 89%"}, {"frequency_cm-1": 393, "symmetry": "B1u (∥ c)", "relative_intensity": 49, "raman_active": false, "kinetic_energy": "O 51%, Ti 49%"}, {"frequency_cm-1": 430, "symmetry": "B2u (∥ b)", "relative_intensity": 46, "raman_active": false, "kinetic_energy": "O 98%", "motion": "stretches Ti–O"}, {"frequency_cm-1": 457, "symmetry": "B1u (∥ c)", "relative_intensity": 14, "raman_active": false, "kinetic_energy": "O 86%"}, {"frequency_cm-1": 484, "symmetry": "B1u (∥ c)", "relative_intensity": 41, "raman_active": false, "kinetic_energy": "Ti 50%, O 50%", "motion": "stretches Ti–O"}, {"frequency_cm-1": 656, "symmetry": "B3u (∥ a)", "relative_intensity": 23, "raman_active": false, "kinetic_energy": "O 74%, Ti 26%", "motion": "stretches Ti–O"}, {"frequency_cm-1": 740, "symmetry": "B3u (∥ a)", "relative_intensity": 65, "raman_active": false, "kinetic_energy": "O 79%, Ti 21%", "motion": "stretches Ti–O"}, {"frequency_cm-1": 905, "symmetry": "B1u (∥ c)", "relative_intensity": 2, "raman_active": false, "kinetic_energy": "O 75%, Ti 25%", "motion": "stretches Ti–O"}], "all_absorbing_lines_cm-1": [78, 92, 107, 113, 129, 139, 166, 169, 196, 203, 235, 256, 262, 276, 284, 291, 295, 297, 311, 343, 351, 393, 409, 430, 457, 474, 484, 515, 520, 567, 646, 656, 677, 740, 747, 887, 905], "their_relative_intensities": [0, 0, 3, 8, 1, 0, 2, 0, 0, 1, 0, 0, 100, 12, 2, 0, 5, 0, 2, 5, 0, 49, 4, 46, 14, 8, 41, 0, 4, 0, 9, 23, 11, 65, 8, 2, 2]}, "structure": {"cell": {"a": 10.31, "b": 3.918, "c": 10.913}, "sites": [["Ba", "4c", 0.05, 0.25, 0.177], ["Ti", "4c", 0.1469, 0.25, 0.5923], ["Ti", "4c", 0.2662, 0.25, 0.8974], ["O", "4c", 0.0996, 0.25, 0.9247], ["O", "4c", 0.1991, 0.25, 0.4169], ["O", "4c", 0.2655, 0.25, 0.7201], ["O", "4c", 0.3258, 0.25, 0.0694], ["O", "4c", 0.4895, 0.25, 0.8507]], "relaxed_in": "r²SCAN", "starting_structure": "a calculated one from the Materials Project"}, "ground_state": {"method": "r²SCAN", "program": "dft", "energy_above_hull_meV_per_atom": 1, "magnetic_order": "none"}, "notes_on_the_results": {"notes": ["The Born charges, as means over directions and each element's atoms, are 2.84 for Ba, 4.80 for Ti and −2.49 for O."]}, "run_times": {"this_property": ["r²SCAN DFPT Γ-point phonons, permittivity and Born charges with their ground state (32 atoms, 24 k-points, 96-point k-mesh for the field's response in a reduced basis): 8.7 min on 16 vCPUs (AMD EPYC)."]}}